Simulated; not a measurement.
{"formula": "Zr0.375Hf0.625O2", "space_group": "P2_1/c", "property": "random alloy", "of": {"alloy": "Zr1-xHfxO2", "x": 0.625}, "method": {"name": "r²SCAN on a special quasirandom cell of 120 atoms, at 0 K and without the entropy of mixing; the gap is HSE06's without spin–orbit coupling, self-consistent on one k-point, plus what a dense mesh adds in the end members, and with degenerate band edges averaged", "program": "The DFT code, and icet 4.0 for the arrangement", "known_error": "In our tests on crystals other than halides to which it gave 4 to 6 eV, HSE06 missed 14 measured band gaps by 0.4 eV on average, nearly always too narrow, and 28 edges of absorption by as much, either way; in 15 alloys, mostly of tetrahedral semiconductors, its bowing was 0.2 eV off on average."}, "notes": ["A point with no name holds a band edge of an end member, and in the alloy may lie on a valley's slope.", "The distances are means over each shared site's 7 nearest atoms.", "The formation energy is relative to hcp Hf, ω-Zr (lower in r²SCAN than its usual form) and O₂ molecules.", "Our list of phases has no other structure of this formula, so none was compared.", "Coordinates of k are in the reciprocal axes of the conventional cell."], "values": {"band_gap_eV": 5.41, "band_gap_with_spin_orbit_eV": 5.41, "gap_type": "indirect", "valence_top_at": "Γ", "conduction_bottom_at": "zone-boundary point k = (0.5, 0, 0)", "least_direct_gap_eV": 5.48, "gaps_to_the_conduction_edge_at_other_points_eV": {"near k = (0.45, 0, 0.14)": 5.43}, "bowing_at_this_x_eV": 0.4, "end_members_gaps_in_this_structure_eV": {"ZrO2": 5.21, "HfO2": 5.68}, "mixing_energy_meV_per_atom": 0.5, "interaction_parameter_eV_per_shared_site": 0.006, "formation_energy_eV_per_atom": -3.779, "density_g_per_cm3": 8.46, "volume_Å3_per_atom": 11.63, "volume_above_vegards_law_percent": 0.0, "mean_nearest_neighbour_distances_Å": {"Zr–O": 2.16, "Hf–O": 2.15}}, "structure": {"cell": {"a": 5.129, "b": 5.198, "c": 5.308, "beta": 99.44}, "sites": [[{"Zr": 0.375, "Hf": 0.625}, "4e", 0.2238, 0.0419, 0.2912], ["O", "4e", 0.0514, 0.7425, 0.5217], ["O", "4e", 0.4303, 0.1665, 0.6558]], "relaxed_in": "r²SCAN", "starting_structure": "one between the relaxed ZrO2 and HfO2, both begun in the structure of ZrO2, which is a measured one from the Crystallography Open Database"}, "ground_state": {"method": "r²SCAN", "program": "dft", "energy_above_hull_meV_per_atom": 0}, "notes_on_the_results": {"notes": ["The structure is the supercell's average, in ZrO2's symmetry, and the atoms lie up to 0.02 Å from its sites. A learned potential took the relaxation's first steps, and DFT finished it."]}, "run_times": {"this_property": ["r²SCAN single point, 6 runs (12 atoms): from 11 s (280 k-points) to 52 s (72 k-points, spin-polarised) on 4 vCPUs, summing to 2.2 min.", "r²SCAN relaxation, 2 runs (12 atoms, 72 k-points): 70 s (6 steps) and 83 s (7 steps) on 4 vCPUs.", "r²SCAN relaxation (120 atoms, 2×2×2 k-mesh, 7 steps): 23 min on 16 vCPUs (AMD EPYC).", "r²SCAN single point with band energies, 3 runs: from 5 s (12 atoms, 72 k-points, bands at 148 k-points) to 94 s (120 atoms, 1 k-point, bands at 4 k-points) on 16 vCPUs, summing to 1.9 min.", "r²SCAN single point with band energies, 7 runs (12 atoms): from 5 s to 16 s (both of those: 72 k-points, bands at 10 k-points) on 4 vCPUs, summing to 59 s.", "The learned potential PET-MAD, relaxations of the shaken end members, with the choice of their supercell (120 atoms): 38 s on 4 vCPUs (Intel Xeon).", "HSE06 single point with band energies, 4 runs (12 atoms, bands at 4 k-points): from 52 s to 81 s (both of those: 10 k-points) on 16 vCPUs (AMD EPYC), summing to 4.2 min.", "icet and the learned potential PET-MAD, search for a special quasirandom structure, and its relaxation to start DFT from (120 atoms): 24 s on 4 vCPUs (Intel Xeon).", "r²SCAN+SOC single point with band energies, 2 runs (12 atoms, 10 k-points, bands at 4 k-points): 40 to 71 s each on 4 vCPUs (AMD EPYC).", "HSE06 single point with unfolded bands (120 atoms, 1 k-point, bands at 4 k-points): 83 min on 16 vCPUs (AMD EPYC).", "Together these used 30 vCPU-hours.", "Its runs, timed or not, include those on its pure end members."]}}